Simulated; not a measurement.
{"formula": "NiPd2S2", "space_group": "Ibam", "property": "orbital make-up of the electronic states", "method": {"name": "r²SCAN, with Löwdin's projections of the states", "program": "our DFT code", "known_error": "In our tests on 61 crystals, our DFT code and VASP agreed within 0.05 eV on a centre and 1 point on a share nine times in ten, but another choice of orbitals often changes a share by 10 to 60% of itself, and typically moves a centre by 0.1 eV, or by 0.3 for an early metal's d and 0.7 for a metal's p."}, "notes": ["Our DFT code projects the states on free atoms' orbitals, made orthogonal by Löwdin's method, and our own script averages over energy, so counts and shares are approximate.", "A shell's centre is the mean energy of the middle 80% of its filled states, over all its element's atoms, and its marks are the means around their 10% and 90% points. Its count includes its share of the bonds, so a formally empty shell has one too.", "Energies are from the Fermi level, and states are counted down to −12 eV, or −17 for S 3p. A shell may have gaps between its marks, so its centre is a mean and needn't be a level. Weight in a distant band can pull a mark far out, and the centre too.", "Densities of states are of both spins, and are converged to about 5%, except beside narrow peaks and in dips. Those at the Fermi level are averaged over about 0.1 eV, so beside a steep edge they take in its tail.", "The rest of the states lies in shells that aren't named, such as most elements' outer s, or in no orbital, as between the atoms. Most metals' empty p shells aren't projected on, so their neighbours' counts and shares take in part of that weight."], "values": {"filled_shells": {"Ni 3d": {"electrons_per_atom": 8.8, "centre_eV": -2.44, "lower_mark_eV": -4.9, "upper_mark_eV": -0.9}, "Pd 4d": {"electrons_per_atom": 9.1, "centre_eV": -3.2, "lower_mark_eV": -5.9, "upper_mark_eV": -1.4}, "S 3p": {"electrons_per_atom": 4.4, "centre_eV": -5.38, "lower_mark_eV": -7.3, "upper_mark_eV": -1.3}}, "states_at_the_fermi_level_per_eV_per_atom": 0.63, "mean_states_per_eV_per_atom_in_ranges_from_the_fermi_level": {"−1.5 to 0 eV": 0.66, "−0.3 to 0 eV": 0.56, "0 to 0.3 eV": 0.79, "0 to 1.5 eV": 0.53}, "shares_at_the_fermi_level_percent": {"S 3p": 34, "Pd 4d": 32, "Ni 3d": 27, "the rest": 7}, "states_at_the_fermi_level_per_eV_per_atom_of_its_element": {"Ni 3d": 0.86, "Pd 4d": 0.51, "S 3p": 0.53}}, "structure": {"cell": {"a": 5.839, "b": 10.231, "c": 4.858}, "sites": [["Ni", "4a", 0, 0, 0.25], ["Pd", "8j", 0.1192, 0.379, 0], ["S", "8j", 0.2164, 0.1387, 0]], "relaxed_in": "r²SCAN", "starting_structure": "a calculated one from the Alexandria database"}, "ground_state": {"method": "r²SCAN", "program": "our DFT code", "energy_above_hull_meV_per_atom": 112, "magnetic_order": "none"}, "notes_on_the_results": {"notes": ["Within 1.5 eV of the Fermi level the density of states, per eV and atom and averaged over about 0.1 eV, is highest (1.17) at the lower end of that range. Within 1.5 eV of the Fermi level it is lowest (0.003) at +1.40 eV."]}, "run_times": {"this_property": ["Our DFT code, r²SCAN single point with density of states (10 atoms, 8×8×8 k-mesh, 15×15×15 k-mesh for the density of states): 40 s on 16 vCPUs (AMD EPYC)."]}}